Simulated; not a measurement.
{"formula": "Mg3(BO3)2", "space_group": "Pnnm", "property": "the electronic and static permittivities, Born charges and optical vibrations at Γ", "method": {"name": "the dielectric response, starting from the crystal as relaxed in HSEsol", "program": "our DFT code", "run_in": "HSEsol", "as_run": ["Our DFT code calculated the response to a field and the vibrations at Γ by perturbation theory in HSEsol, for the relaxed crystal. The force constants come from a coarser k-mesh than usual, and are corrected by the change that r²SCAN shows between the two."], "by_quantity": ["birefringence: HSEsol, of the electrons alone, at long wavelengths; in size", "refractive index: HSEsol, of the electrons alone, at long wavelengths"], "in_general": "Perturbation theory gives the electronic permittivity and, except in most magnets, the Born charges. Where it can't take the ground state's functional, another stands in. Harmonic vibrations give the ions' part. Against measurements, r²SCAN's electronic permittivity was typically 5% off (HSE06's 2%), at worst 31% high or 66% low, and the top frequency 3%. Across 120 crystals, r²SCAN's static permittivity was typically 4% off below 20, and 21% above. Our DFT code gives the electrons' response and force constants. A repeat uses VASP. Our own scripts take slopes where runs give only forces or Berry phases, impose symmetry and sum rules, find the modes, and apply Gonze and Lee's formulas."}, "notes": ["Our DFT code calculated the response to a field and the vibrations at Γ by perturbation theory in HSEsol, for the relaxed crystal. The force constants come from a coarser k-mesh than usual, and are corrected by the change that r²SCAN shows between the two."], "structure": {"cell": {"a": 4.47, "b": 5.346, "c": 8.364}, "sites": [["Mg", "2a", 0, 0, 0], ["Mg", "4f", 0, 0.5, 0.1868], ["B", "4g", 0.4529, 0.2569, 0], ["O", "4g", 0.2512, 0.6775, 0], ["O", "8h", 0.2025, 0.7042, 0.3609]], "relaxed_in": "HSEsol", "starting_structure": "a measured one from the Crystallography Open Database"}, "values": {"electronic_permittivity": 2.73, "static_permittivity": 7.1, "refractive_index": 1.652, "birefringence": 0.019, "lowest_optical_vibration_at_Γ_in_cm⁻¹": 156, "highest_vibration_at_Γ_without_the_longitudinal_shift_in_cm⁻¹": 1364, "highest_vibration_at_Γ_with_the_longitudinal_shift_in_cm⁻¹": 1456}, "notes_on_the_results": {"notes": ["Electronic permittivity ε∞, with the ions held: 2.77 along a, 2.71 along b and 2.70 along c, with a mean of 2.73. Well below the gap and above the vibrations, the mean gives a refractive index of 1.652, and the birefringence is 0.019.", "Born charges in e, as means over directions: Mg1 +2.00 (principal values +1.62, +2.13 and +2.25), Mg2 +2.12, B +2.13 (principal values +1.39, +2.32 and +2.66), O1 −1.80 (principal values −2.44, −1.67 and −1.29), O2 −1.72 (principal values −2.25, −1.51 and −1.41).", "Static permittivity, with the ions free and the cell held: 7.28 along a, 7.03 along b and 6.85 along c, with a mean of 7.05. Of the 4.32 that the ions add to the mean, 0.78 comes from the vibration at 374 cm⁻¹ (kinetic energy 57% Mg and 41% O), 0.69 from that at 347 cm⁻¹ (72% Mg and 22% O) and 0.58 from that at 437 cm⁻¹ (56% Mg and 41% O). The lowest vibration that adds 0.1 or more is at 156 cm⁻¹ (59% O, 28% Mg and 13% B), and adds 0.14. The polar vibrations' mean frequency, weighted by what each adds and taken over inverse squares, is 352 cm⁻¹.", "Optical vibrations at Γ, without the longitudinal shift, run from 156 to 1364 cm⁻¹, and number 63. The lowest one's kinetic energy is 59% O, 28% Mg and 13% B, and the highest one's 70% B and 29% O. With the field that a long polar wave brings, the highest frequency in any direction is 1456 cm⁻¹."]}, "run_times": {"this_calculation": ["Our DFT code, HSEsol DFPT Γ-point phonons with their ground state (22 atoms, 16 k-points): 8.3 min on 16 vCPUs (AMD EPYC).", "Our DFT code, r²SCAN DFPT Γ-point phonons with their ground state, 2 runs (22 atoms): 16 s (48 k-points) and 18 s (16 k-points) on 16 vCPUs.", "Our DFT code, HSEsol single point (22 atoms, 18 k-points): 18 s on 16 vCPUs (AMD EPYC).", "Our DFT code, HSEsol DFPT permittivity and Born charges with their ground state (22 atoms, 18 k-points): 5.5 min on 16 vCPUs (AMD EPYC).", "Together these used 3.9 vCPU-hours."]}}